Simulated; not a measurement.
{"material": "Al2Ti", "structure_type": "space group Cmmm", "space_group": "Cmmm (65)", "method": "Plane-wave PAW DFT, on a perfect, fully ordered crystal. r²SCAN, PBEsol and RPBE each relaxed it at 0 K within its space group, and searched its primitive cell for a lower electronic or magnetic state. Each keeps its own lattice. The main method is r²SCAN, whose lattice and moments any further method takes, with no such search. Spin–orbit coupling is left out unless it's named. The linearised Boltzmann equation was solved with harmonic phonons and their couplings from density-functional perturbation theory. It leaves out thermal expansion, anharmonicity, defects, and scattering by other electrons or by spins. A mean resistivity is that of the mean conductivity. A mean free path is the Fermi surface's ρλ over the resistivity, unless it's weighted by the current.", "lab_check": "This method missed its lab check. At room temperature the main method differed from the measured phonon-limited resistivities of 10 compounds by a factor of 1.6 on average (7 too low). Studies of one compound can differ by 70%. It differed from 16 less certain values, most of which include defects' resistance, by a factor of 1.9 on average (15 too low).", "conventional_cell_by_method": {"r²SCAN": {"a_A": 3.9137, "b_A": 12.0748, "c_A": 3.9914}, "PBEsol": {"a_A": 3.9009, "b_A": 12.0533, "c_A": 3.9702}, "RPBE": {"a_A": 3.9624, "b_A": 12.2375, "c_A": 4.039}}, "primitive_cell_in_r²SCAN": {"vectors_A": [[1.9569, -6.0374, 0.0], [1.9569, 6.0374, 0.0], [0.0, 0.0, 3.9914]], "fractional_sites": [["Ti", 0.8436, 0.1564, 0.0], ["Ti", 0.1564, 0.8436, 0.0], ["Al", 0.5, 0.5, 0.0], ["Al", 0.0, 0.0, 0.5], ["Al", 0.6725, 0.3275, 0.5], ["Al", 0.3275, 0.6725, 0.5]]}, "by_method": {"r²SCAN": {"resistivity_uohm_cm": {"295 K": {"along a": 11.9, "along b": 16.7, "along c": 22.0, "mean": 15.9}, "373 K": {"along a": 15.9, "along b": 22.3, "along c": 29.1, "mean": 21.1}, "673 K": {"along a": 30.5, "along b": 43.6, "along c": 54.2, "mean": 40.5}}, "at_295_K": {"mean_free_path_nm": {"along a": 12.2, "along b": 11.8, "along c": 11.2}, "current_weighted_mean_free_path_nm": {"along a": 13.1, "along b": 12.7, "along c": 12.1}}, "on_the_0_K_Fermi_surface": {"electron_phonon_coupling": 0.178, "transport_coupling": {"along a": 0.198, "along b": 0.193, "along c": 0.196}, "log_mean_phonon_meV": 28.2, "squared_plasma_energy_eV2": {"along a": 16.9, "along b": 12.1, "along c": 9.25}}}, "PBEsol": {"resistivity_uohm_cm": {"295 K": {"along a": 13.5, "along b": 19.1, "along c": 23.9, "mean": 17.9}, "373 K": {"along a": 17.9, "along b": 25.4, "along c": 31.5, "mean": 23.6}, "673 K": {"along a": 33.8, "along b": 48.6, "along c": 57.7, "mean": 44.5}}, "at_295_K": {"mean_free_path_nm": {"along a": 10.6, "along b": 10.5, "along c": 10.1}, "current_weighted_mean_free_path_nm": {"along a": 11.4, "along b": 11.3, "along c": 11.0}}, "on_the_0_K_Fermi_surface": {"electron_phonon_coupling": 0.19, "transport_coupling": {"along a": 0.214, "along b": 0.206, "along c": 0.209}, "log_mean_phonon_meV": 27.6, "squared_plasma_energy_eV2": {"along a": 15.1, "along b": 10.8, "along c": 8.66}}}, "RPBE": {"resistivity_uohm_cm": {"295 K": {"along a": 14.9, "along b": 20.7, "along c": 26.0, "mean": 19.5}, "373 K": {"along a": 19.6, "along b": 27.4, "along c": 34.0, "mean": 25.6}, "673 K": {"along a": 36.9, "along b": 52.4, "along c": 62.1, "mean": 48.1}}, "at_295_K": {"mean_free_path_nm": {"along a": 9.96, "along b": 9.99, "along c": 9.59}, "current_weighted_mean_free_path_nm": {"along a": 10.7, "along b": 10.7, "along c": 10.4}}, "on_the_0_K_Fermi_surface": {"electron_phonon_coupling": 0.196, "transport_coupling": {"along a": 0.222, "along b": 0.214, "along c": 0.215}, "log_mean_phonon_meV": 26.4, "squared_plasma_energy_eV2": {"along a": 14.3, "along b": 10.3, "along c": 8.22}}}}, "mean_resistivity_at_295_K": {"range_across_methods_as_percent_of_their_mean": 20.0, "over_copper's_in_the_same_functional": {"r²SCAN": 9.56, "PBEsol": 11.0, "RPBE": 10.4}}, "convergence_in_r²SCAN_at_295_K": {"meshes": {"electrons": [16, 16, 16], "phonons": [4, 4, 4], "scattering": [16, 16, 16]}, "compared_with": "only a scattering mesh of half the divisions", "largest_change_of_the_resistivity_along_an_axis_percent": -1.1}, "run_times": ["r²SCAN relaxation of the crystal, with a search for lower electronic states, in the DFT code (6 atoms): 129 s on 16 vCPUs (AMD EPYC).", "PBEsol relaxation of the crystal, with a search for lower electronic states, in the DFT code (6 atoms): 76 s on 32 vCPUs (AMD EPYC).", "RPBE relaxation of the crystal, with a search for lower electronic states, in the DFT code (6 atoms): 61 s on 32 vCPUs (AMD EPYC).", "r²SCAN phonons and phonon-limited resistivity, in the DFT code, 2 runs (6 atoms): 1,227 to 1,576 s each on 32 vCPUs (AMD EPYC).", "PBEsol phonons and phonon-limited resistivity, in the DFT code, 2 runs (6 atoms): 649 to 808 s each on 32 vCPUs (AMD EPYC).", "RPBE phonons and phonon-limited resistivity, in the DFT code, 2 runs (6 atoms): 527 to 975 s each on 32 vCPUs (AMD EPYC)."]}